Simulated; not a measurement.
{"formula": "SrNiSn3", "space_group": "Pmn2_1", "property": "Bader charges", "method": {"name": "r²SCAN, with Bader's analysis of the density", "program": "our DFT code", "known_error": "In our tests on over 100 crystals, our DFT code's and VASP's mean charges of an element differed by 0.01 e in the median, and by about 0.3 e at most, in perchlorates, where our DFT code's match a calculation with all the electrons."}, "notes": ["Sites are numbered by element in the order of the structure's list, and are given only where an element's atoms differ by 0.05 e or more.", "A Bader charge is not an oxidation state: in a salt it's usually smaller, and in an alloy it also counts how the atoms share the space.", "Our own script averages the atoms' charges, and gives any maximum of the density on a bond between two like atoms of a non-metal or metalloid to those atoms.", "Electrons between the atoms, as in an electride, count as an atom's unless the density has a maximum there.", "The values leave out spin–orbit coupling."], "caution": "The crystal's structure or ground state is in some doubt; see the notes after the results.", "values": {"mean_charges_e": {"Sr": 1.33, "Ni": -0.63, "Sn": -0.24}, "charges_of_unlike_sites_e": {"Sn1": -0.45, "Sn2": -0.13}, "mean_basin_volumes_Å3": {"Sr": 19.2, "Ni": 17.2, "Sn": 29.1}}, "structure": {"cell": {"a": 6.66, "b": 6.068, "c": 6.129}, "sites": [["Sr", "2a", 0, 0.145, 0], ["Ni", "2a", 0, 0.5974, 0.2504], ["Sn", "2a", 0, 0.8853, 0.538], ["Sn", "4b", 0.243, 0.3403, 0.4523]], "relaxed_in": "r²SCAN", "starting_structure": "a calculated one from the Alexandria database"}, "ground_state": {"method": "r²SCAN", "program": "our DFT code", "energy_above_hull_meV_per_atom": 46, "magnetic_order": "none"}, "notes_on_the_results": {"notes": ["The remaining notes are on the crystal's structure and ground state.", "Another structure of this formula, a measured one (COD 1523462) in space group I4mm, lies 39 meV per atom below the crystal."]}, "run_times": {"this_property": ["Our DFT code, r²SCAN single point with Bader charges (10 atoms, 360 k-points): 81 s on 4 vCPUs (Intel Xeon)."]}}